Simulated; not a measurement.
{"formula": "La2CoFeO6", "space_group": "Fm-3m", "property": "altermagnetism and spin splitting", "method": {"name": "r²SCAN+U (U = 2.3 eV on Co and 2.5 eV on Fe)", "program": "dft", "known_error": "Its classing of a given order agreed with a second analysis for all 137 antiferromagnets in our tests, so it is as sure as the calculated order and structure."}, "notes": ["In the calculated order, spins are opposed in half of the Fe–Fe pairs at 5.44 Å and in all at 7.70 Å. The real crystal's pattern can be another.", "The remaining notes are on the crystal's structure and ground state.", "In our tests on oxides, the gap in r²SCAN with a U missed measured ones by 0.5 eV on average, and was about as often too wide as too narrow.", "r²SCAN+U can choose the wrong magnetic order, or give one to a crystal that really has none."], "caution": "The crystal's structure or ground state is in some doubt; see the notes after the results.", "structure": {"cell": {"a": 7.695}, "sites": [["La", "8c", 0.25, 0.25, 0.25], ["Co", "4a", 0, 0, 0], ["Fe", "4b", 0.5, 0.5, 0.5], ["O", "24e", 0.2455, 0, 0]], "relaxed_in": "r²SCAN+U (U = 2.3 eV on Co and 2.5 eV on Fe)", "starting_structure": "a calculated one from the Open Quantum Materials Database"}, "values": {"is_altermagnet": false, "largest_spin_moment_within_a_sphere_μB": 3.89}, "ground_state": {"method": "r²SCAN+U", "program": "dft", "energy_above_hull_meV_per_atom": 31, "magnetic_order": "antiferromagnetic"}, "notes_on_the_results": {"notes": ["It isn't an altermagnet, since a translation takes one spin's atoms to the other's, which makes the two spins' bands the same at every k-point. None of the orders that were searched is one.", "The remaining notes are on the crystal's structure and ground state.", "The crystal lies 31 meV per atom above another structure of this formula, one from the Materials Project in space group P2_1/c."]}}